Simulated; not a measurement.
{"material": "amorphous Ge₄₀Se₅₂Te₈", "nominal_atomic_percent": {"Ge": 40.0, "Se": 52.0, "Te": 8.0}, "how_its_cells_were_made": "A learned potential (a NEP) cooled 6 melts of about 100 atoms (starting temperature 1200 K) at 0.7 K/ps, under 0.3 GPa, and another, PET-MAD, annealed them. VASP, in r²SCAN+rVV10 without spin, then relaxed each glass's atoms and volume at 0 K. The melts were cooled under a load, which was chosen to bring six trial glasses near their measured densities. So fast a quench leaves more disorder than a real glass has, and the composition may really crystallise or unmix.", "cell": "Number 6 of 6. One cell's values scatter about the glass's.", "atoms_in_the_cell": {"Ge": 40, "Se": 52, "Te": 8}, "structure": {"method": "A learned potential's quench, last relaxed in r²SCAN+rVV10 by our DFT code.", "cubic_cell_side_angstrom": 14.196, "positions_angstrom": {"Ge": [[11.22, 3.63, 6.59], [3.46, 2.84, 12.91], [6.44, 11.83, 6.22], [9.52, 10.72, 6.44], [13.24, 12.8, 10.5], [0.52, 11.52, 0.5], [1.96, 7.8, 4.23], [5.2, 3.48, 5.05], [5.39, 7.21, 10.23], [3.12, 1.91, 1.77], [3.67, 9.82, 0.9], [1.41, 5.63, 12.72], [8.74, 2.34, 1.53], [0.22, 9.34, 1.83], [13.35, 1.41, 12.17], [8.7, 12.91, 1.38], [4.38, 10.18, 10.63], [5.27, 6.94, 5.8], [9.67, 5.77, 2.15], [13.45, 2.61, 9.81], [0.35, 13.37, 3.76], [12.42, 2.13, 3.68], [7.41, 3.82, 6.37], [9.39, 4.25, 12.92], [4.23, 8.7, 4.5], [7.12, 14.0, 12.87], [6.44, 1.19, 8.8], [4.17, 12.33, 4.58], [13.2, 8.89, 10.46], [11.7, 6.98, 4.25], [11.46, 10.65, 2.86], [6.9, 4.01, 13.16], [7.78, 12.17, 8.48], [12.24, 5.57, 11.04], [5.72, 10.83, 13.83], [3.25, 7.17, 7.46], [3.88, 0.97, 7.04], [1.81, 8.71, 8.98], [13.09, 0.44, 7.4], [7.55, 7.31, 13.04]], "Se": [[5.4, 9.27, 2.55], [4.17, 0.72, 9.4], [9.12, 0.49, 2.93], [3.31, 3.21, 6.47], [13.65, 4.96, 9.25], [11.79, 5.0, 2.54], [3.4, 0.67, 13.91], [12.39, 0.0, 5.17], [13.26, 3.64, 5.37], [6.76, 1.98, 0.26], [11.36, 1.9, 8.4], [5.75, 9.18, 8.94], [6.19, 0.63, 6.49], [7.89, 4.28, 2.56], [9.34, 7.58, 3.51], [5.98, 5.98, 0.03], [13.19, 5.48, 13.19], [9.33, 2.64, 5.5], [0.59, 9.79, 4.18], [10.35, 4.1, 10.78], [5.37, 3.33, 11.51], [9.45, 13.18, 13.4], [1.07, 7.96, 11.28], [2.4, 10.95, 9.61], [7.56, 6.4, 10.81], [2.5, 13.57, 6.0], [7.13, 3.46, 8.71], [5.14, 12.08, 11.8], [1.33, 6.45, 6.14], [8.15, 14.14, 9.88], [4.71, 5.49, 3.94], [3.34, 4.1, 0.76], [6.31, 12.86, 1.01], [9.12, 11.02, 2.7], [11.2, 7.67, 10.69], [11.51, 0.07, 11.06], [0.85, 13.89, 11.52], [12.08, 8.75, 1.6], [1.77, 3.5, 11.42], [4.32, 8.28, 12.12], [12.8, 12.5, 1.95], [0.76, 1.69, 8.11], [9.77, 6.46, 13.84], [10.54, 2.67, 0.04], [13.77, 8.97, 8.17], [8.83, 13.0, 6.23], [12.58, 10.82, 11.66], [3.94, 5.64, 9.24], [3.58, 10.4, 5.99], [7.53, 9.69, 5.67], [13.19, 12.4, 8.14], [9.63, 10.62, 8.83]], "Te": [[1.42, 7.0, 1.79], [5.15, 1.43, 3.4], [10.82, 6.12, 7.05], [11.83, 10.08, 5.42], [7.79, 6.38, 6.71], [8.11, 9.8, 13.26], [2.75, 12.26, 1.97], [0.5, 1.48, 2.18]]}}, "density": {"method": "The volume that VASP's r²SCAN+rVV10 gave after the learned potential's quench.", "known_error": "It was about 4% under the measured density in 32 chalcogenide glasses and films.", "g_per_cm3": 4.66}, "thermal_conductivity": {"method": "Calculated by the harmonic theory of Allen and Feldman, in r²SCAN+rVV10 without spin, by our plane-wave PAW DFT code. That relaxed the cell's atoms again at its volume, to 0.003 eV/Å, and found its force constants by perturbation theory, at 300 eV and Γ. They were interpolated to 4×4×4 wavevectors, with the long-ranged forces of the Born charges. A mode's diffusivity sums its couplings to the others by the heat flux, and we gave that sum's delta function a Gaussian's standard deviation of 0.4 meV, which is four spacings of the lower half of the modes. The modes have Bose–Einstein statistics, and the structure is frozen at every temperature. Anharmonicity, the long free paths of sound waves, any electrons' heat and a film's interfaces are left out.", "known_error": "It usually reads low, and it failed its check on changes. For about 35 chalcogenide glasses and films at room temperature, it gave a median of about 0.75 of the measured value, and 0.6 to 1.15 for eight in ten. Most bulk selenides read about 0.7, as did Ge₂Sb₂Te₅, the best-measured film, while one laboratory's films and two Te-rich glasses mostly read high. It followed the changes among bulk Ge–Ga–Se glasses, but among like tellurides it did worse than assuming none. Other temperatures are unchecked, and many such glasses soften or crystallise below 600 K.", "at_300_k_w_per_m_k": 0.16, "along_x_y_and_z_at_300_k_w_per_m_k": [0.152, 0.184, 0.143], "by_temperature_w_per_m_k": {"100 K": 0.143, "150 K": 0.152, "200 K": 0.156, "250 K": 0.159, "300 K": 0.16, "400 K": 0.161, "500 K": 0.162, "600 K": 0.162}}, "dielectric_response": {"method": "Perturbation theory in r²SCAN+rVV10 by our DFT code, on one shifted k-point, with the ions' part from the harmonic modes at Γ. One soft mode can dominate that part in a cell.", "known_error": "These weren't checked against measurements, and defect levels in a quenched cell's gap can inflate them. In 99 chalcogenide cells the electronic constant was a median 6% above that of a method in VASP, and the static one 9%. In this cell, the program warned that the k-points may be too few for this response.", "electronic_dielectric_constant": 9.41, "static_dielectric_constant": 17.3, "mean_born_charges_e": {"Ge": 2.24, "Se": -1.57, "Te": -0.97}}, "run_times": ["r²SCAN+rVV10 relaxation, perturbation theory with a field and Allen–Feldman sums in our DFT code (100 atoms): 972 s on 16 vCPUs (AMD EPYC)."]}